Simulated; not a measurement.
{"formula": "TiN", "space_group": "Fm-3m", "property": "dilute substitutional solute", "of": {"solute": "Cu"}, "method": {"name": "r²SCAN supercell, relaxed in a fixed cell and corrected for its strain", "program": "dft", "known_error": "In pure non-magnetic metals, plain r²SCAN missed 22 measured heats of solution by 0.13 eV on average and up to 0.5, 32 changes of volume by 0.6 Å³ and up to 3.8, with transition metals' the worst, and 18 bindings with a vacancy by 0.07 eV and up to 0.2, and all three heats at saturation were 0.3 to 0.7 eV too high; no compound was checked."}, "notes": ["One atom of Cu took the place of one of Ti or N in a supercell of 72 atoms that repeats every 9.5 Å, and the atoms were relaxed in the fixed cell. Each of two unlike sites was calculated.", "No site between the atoms was calculated. Each relaxation kept its starting symmetry, so a lower form with less would have been missed. Zero-point motion and the entropy of vibrations are left out."], "structure": {"cell": {"a": 4.232}, "sites": [["Ti", "4a", 0, 0, 0], ["N", "4b", 0.5, 0.5, 0.5]], "relaxed_in": "r²SCAN", "starting_structure": "a measured one from the Crystallography Open Database"}, "values": {"replaces": "Ti", "heat_of_solution_from_its_element_eV": 1.72, "chemical_potential_of_the_replaced_atom_for_that_heat_from_its_element_eV": -2.86, "heat_of_solution_at_saturation_eV": 1.72, "change_of_volume_Å3_per_solute_atom": 0.4, "strongest_binding_with_a_neighbouring_vacancy_that_is_not_rare_at_that_chemical_potential_eV": -0.01, "that_vacancy_is_of": "Ti"}, "ground_state": {"method": "r²SCAN", "program": "dft", "energy_above_hull_meV_per_atom": 0, "magnetic_order": "none"}, "notes_on_the_results": {"notes": ["Its heat of solution on Ti is 1.72 eV, counted from fcc Cu (space group Fm-3m). That is for the growth of the host that favours the solute most, with a chemical potential, counted from the element at 0 K, of −2.86 eV for Ti, in equilibrium with N₂ gas at 1000 K and 1 bar. It would be 3.55 eV on N, in the growth that favours each. So those differences aren't site preferences. In a growth in which the host is poorest in Ti, the Cu prefers the site of Ti to that of N by 3.72 eV. In a growth in which the host is poorest in N, the Cu prefers the site of N to that of Ti by 0.06 eV. None of the compounds of Cu that were calculated would form first in that growth, so the heat at saturation is the same. The higher that is, the less dissolves.", "Relaxing moves the nearest atoms: 6 N by 0.07 Å outwards on average. By the cell's stress and the host's bulk modulus, each atom of Cu would swell the crystal by 0.4 Å³, or 4% of a mean atom's volume. The Cu has next to no moment.", "Its binding energy with a vacancy of Ti at 2.99 Å is −0.01 eV, which is too little to tell from none. There the Cu, which is on Ti, moves 0.61 Å towards the empty site, which is 20% of the way. With other neighbours it is 0.96 eV for N at 2.12 Å. Each is counted from the solute and the vacancy in cells of their own, with every cell corrected for its strain. With the vacancy of N at 2.12 Å, the Cu has gone 35% of the way to that site, and the pair might part more easily by leaving it there. A lone vacancy takes 0.17 eV on Ti and 2.02 eV on N, in the growth for which the heat of solution is given. A kind that takes over 0.3 eV more than the cheapest is rare, and its binding doesn't count."]}, "run_times": {"this_property": ["Choice of a supercell: 6 s on 16 vCPUs (Intel Xeon).", "r²SCAN single point, 3 runs (2 atoms, 7,776 k-points): 40 to 46 s each on 4 vCPUs (Intel Xeon), summing to 2.1 min.", "r²SCAN single point, 14 runs: from 24 s (71 atoms, 3×3×3 k-mesh, spin-polarised) to 5.1 min (71 atoms, 6×6×6 k-mesh) on 16 vCPUs (AMD EPYC), summing to 23 min.", "r²SCAN relaxation in a fixed cell, 12 runs (3×3×3 k-mesh): from 18 s (72 atoms, 4 steps) to 2.1 min (71 atoms, 8 steps) on 16 vCPUs (AMD EPYC), summing to 10 min.", "Together these used 9.0 vCPU-hours.", "Its runs, timed or not, include those on the perfect crystal, but not any shared ones behind its elements' energies and its competing phases."]}}